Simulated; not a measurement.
{"formula": "MnN2S2", "space_group": "P-1", "property": "a calculation that gave no result", "of": {"calculation": "the phonons' Boltzmann equation", "settings": {"functional": "r2SCAN", "temperature": 300, "grain": 100}}, "method": {"name": "the phonons' Boltzmann equation, for the crystal as relaxed in r²SCAN+rVV10", "program": "dft"}, "notes": ["The remaining notes are on the crystal's structure and ground state.", "The crystal's structure is within 0.1 Å of space group C2/m.", "Without a U, the gap in r²SCAN+rVV10 of a compound with moments on an open d shell can be several times too narrow.", "r²SCAN+rVV10 can choose the wrong magnetic order, or give one to a crystal that really has none."], "caution": "The crystal's structure or ground state is in some doubt; see the notes after the results.", "structure": {"cell": {"a": 3.358, "b": 5.767, "c": 9.61, "alpha": 88.12, "beta": 85.89, "gamma": 89.88}, "sites": [["Mn", "2i", 0.25, 0.246, 0.0006], ["N", "2i", 0.1961, 0.2359, 0.4501], ["N", "2i", 0.3038, 0.2654, 0.5528], ["S", "2i", 0.2226, 0.5771, 0.135], ["S", "2i", 0.2782, 0.9231, 0.8601]], "relaxed_in": "r²SCAN+rVV10", "starting_structure": "a calculated one from the Alexandria database"}, "ground_state": {"method": "r²SCAN+rVV10", "program": "dft", "energy_above_hull_meV_per_atom": 17, "magnetic_order": "antiferromagnetic"}, "notes_on_the_results": {"notes": ["The script that sets up and analyses its runs stopped with an error, which tells nothing about the crystal or the program.", "The remaining notes are on the crystal's structure and ground state.", "The crystal's relaxation began in space group C2/m with 5 atoms in the primitive cell, and didn't keep that symmetry.", "A non-collinear magnetic order, of which none was calculated, is likely to be lower."]}, "run_times": {"this_calculation": ["Drawing of randomly displaced supercells: 2 s on 4 vCPUs (AMD EPYC).", "PBEsol+U single point, 12 runs (20 atoms, spin-polarised): from 12 s (12 k-points, light settings) to 22 s (24 k-points) on 4 vCPUs (AMD EPYC), summing to 3.3 min.", "PBEsol+U single point (20 atoms, 96 k-points, spin-polarised): 21 s on 16 vCPUs (AMD EPYC).", "r²SCAN+rVV10 single point, 74 runs (spin-polarised): from 12 s (60 atoms, 2×2×2 k-mesh) to 76 s (100 atoms, 4 k-points) on 16 vCPUs (AMD EPYC), summing to 48 min.", "PBEsol+U search for the lowest filling of the orbitals, 2 runs (20 atoms, spin-polarised, light settings): 17 s (6 k-points) and 29 s (12 k-points) on 4 vCPUs (AMD EPYC).", "PBEsol+U relaxation, 3 runs (20 atoms, spin-polarised): from 13 s (72 k-points, 2 steps) to 99 s (60 k-points, 24 steps) on 16 vCPUs (AMD EPYC), summing to 2.2 min.", "PBEsol+U single point with band energies, 3 runs (20 atoms, 72 k-points, spin-polarised): from 27 s (bands at 30 k-points) to 37 s (bands at 170 k-points) on 16 vCPUs (AMD EPYC), summing to 95 s.", "PBEsol+U DFPT permittivity and Born charges with their ground state (20 atoms, 72 k-points, further k-points of its own for the field's response, spin-polarised): 5.3 min on 16 vCPUs (AMD EPYC).", "Together these used 16 vCPU-hours."]}}